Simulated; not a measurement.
{"formula": "BiCuS2", "space_group": "Pnma", "property": "surface energy and band edges", "of": {"face": "(1 0 0)", "termination": "S, with S at 0.10 Å and Bi2Cu2 at 0.78 Å beneath it as cut"}, "method": {"name": "r²SCAN+rVV10 on a slab, with HSE06 for the band edges that are marked so", "program": "dft", "known_error": "In our tests on ten faces, ionisation energies were on average 0.4 eV off in HSE06 and 0.8 in r²SCAN, and up to 1.1 and 1.7 too low (MgO), and seven faces' affinities 0.3 and 0.4 eV off on average, and up to 0.9 and 1.2; the surface energy is untested."}, "notes": ["The band edges are the crystal's own, and leave out the face's states in the gap.", "The cut breaks 3.6 Bi–S (2.57 Å) and 3.6 Cu–S (2.27 Å) bonds per nm², for the two new faces together.", "The slab is bare and stoichiometric. A learned potential (PET-OMat) chose its cut and starting positions, from which r²SCAN+rVV10 relaxed it, with its middle held. A reconstruction may have been missed.", "The remaining notes are on the crystal's structure and ground state.", "r²SCAN+rVV10 puts Cu's and Ag's filled d levels too high, so such a compound's gap is typically 0.6 to 1.1 eV too narrow, and can close.", "With spin–orbit coupling a gap in r²SCAN+rVV10 is usually too narrow, so it needn't be nearer the real one than the gap without."], "caution": "Some of these results are doubtful; see the notes after them.", "values": {"surface_energy_J_per_m2": 0.56, "ionisation_energy_eV": 4.18, "electron_affinity_eV": 3.46, "ionisation_energy_hse06_eV": 4.44, "electron_affinity_hse06_eV": 3.14, "gap_at_face_eV": 0.26, "empty_surface_states_below_conduction_bottom_eV": 0.46, "tensile_surface_stress_averaged_over_directions_N_per_m": 1.2, "outer_atoms_move_out_from_slab_middle_A": {"S": 0.16}}, "structure": {"cell": {"a": 6.18, "b": 3.891, "c": 14.362}, "sites": [["Bi", "4c", 0.2323, 0.25, 0.0623], ["Cu", "4c", 0.2443, 0.25, 0.8285], ["S", "4c", 0.1389, 0.25, 0.4011], ["S", "4c", 0.377, 0.25, 0.6804]], "relaxed_in": "r²SCAN+rVV10", "starting_structure": "a measured one from the Crystallography Open Database", "slab": {"atoms": 48, "thickness_A": 18.5, "surface_cell": {"a": 3.89, "b": 14.36, "gamma": 90.0}}}, "ground_state": {"method": "r²SCAN+rVV10", "program": "dft", "energy_above_hull_meV_per_atom": 0, "magnetic_order": "none"}, "notes_on_the_results": {"notes": ["The surface stress isn't converged with thickness: a thinner slab gives 0.9 N/m.", "The values leave out spin–orbit coupling, which takes the crystal's gap from 0.72 to 0.55 eV, and can move both band edges."]}, "run_times": {"this_property": ["The learned potential PET-OMat, first guess at the structure, which DFT may not use (16 atoms): 8 s on 4 vCPUs (Intel Xeon).", "The learned potential PET-OMat, screening and relaxations of candidate slabs, 3 runs (at most 128 atoms): from 44 s (1 face) to 7.9 min (14 faces) on 16 vCPUs, summing to 10 min.", "r²SCAN+rVV10 relaxation in a fixed cell, 6 runs (cell with vacuum): from 20 s (16 atoms, 24 k-points, 4 steps) to 2.8 min (80 atoms, 12 k-points, 8 steps) on 16 vCPUs, summing to 6.6 min.", "r²SCAN+rVV10 single point, 3 runs (16 atoms): from 17 s (15 k-points, cell with vacuum) to 35 s (40 k-points, cell with vacuum) on 4 vCPUs (AMD EPYC), summing to 79 s.", "r²SCAN+rVV10 single point, 9 runs: from 9 s (16 atoms, 120 k-points) to 90 s (80 atoms, 16 k-points, cell with vacuum) on 16 vCPUs (AMD EPYC), summing to 4.8 min.", "r²SCAN+rVV10 single point with band energies, 3 runs (cell with vacuum): from 62 s (48 atoms, 16 k-points, bands at 21 k-points) to 2.2 min (80 atoms, 16 k-points, bands at 15 k-points) on 16 vCPUs (AMD EPYC), summing to 4.4 min.", "r²SCAN+rVV10 single point with band energies (16 atoms, 64 k-points, bands at 1 k-point): 26 s on 4 vCPUs (AMD EPYC).", "HSE06 single point with band energies (16 atoms, 64 k-points, bands at 5 k-points): 33 s on 32 vCPUs (AMD EPYC).", "HSE06 single point, 3 runs (cell with vacuum): from 2.6 min (16 atoms, 15 k-points) to 2.0 h (48 atoms, 5 k-points) on 16 vCPUs (AMD EPYC), summing to 2.4 h.", "Together these used 46 vCPU-hours.", "These runs were for 3 cuts of its faces together."]}}